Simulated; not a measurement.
{"formula": "TlMgIO6", "space_group": "P312", "property": "refractive index and optical absorption", "method": {"name": "r²SCAN by independent particles, moved to HSE06's gap, without excitons, local fields, phonons or spin–orbit coupling", "program": "dft", "known_error": "In our tests on 54 crystals with direct gaps over 1.2 eV, it missed the refractive index measured below the gap by 3% on average, while Abbe numbers were about a quarter too high, and absorption near the edge was often only half the measured."}, "notes": ["If p, d or f levels of Tl and I form a band edge, spin–orbit coupling mixes them, which can brighten a weak or forbidden transition, though not one that parity forbids, and can shrink the spread between polarisations.", "The onsets share the error of HSE06's gap. In our tests on 150 semiconductors to which it gave 1 to 4 eV, HSE06 missed the measured gap by 0.3 eV on average, and was up to about 1 eV too narrow in ionic ones.", "In our tests on five halides of Tl or Pb, HSE06's gap with the coupling was 0.4 to 1.0 eV narrower than the measured one."], "values": {"refractive_index_at_long_wavelengths": 2.08, "electronic_permittivity": 4.32, "refractive_index_at_589_nm": 2.2, "refractive_index_at_589_nm_by_polarisation": {"across c": 2.17, "along c": 2.25}, "birefringence_at_long_wavelengths": 0.009, "birefringence_at_589_nm": 0.081, "abbe_number": null, "onset_of_direct_absorption_at_1_per_μm_eV": 2.3, "onset_above_band_gap_eV": 0.4, "onset_of_direct_absorption_at_10_per_μm_eV": 3.66, "direct_absorption_at_589_nm_per_μm": 0, "efficiency_of_an_ideal_solar_cell_0.5_μm_thick_by_direct_absorption_percent": 11.8}, "structure": {"cell": {"a": 5.185, "c": 4.689}, "sites": [["Tl", "1a", 0, 0, 0], ["Mg", "1d", "1/3", "2/3", 0.5], ["I", "1f", "2/3", "1/3", 0.5], ["O", "6l", 0.374, 0.023, 0.7237]], "relaxed_in": "r²SCAN", "starting_structure": "a guess, made by putting other elements into another crystal's structure, and relaxing or resizing it with learned potentials"}, "ground_state": {"method": "r²SCAN", "program": "dft", "energy_above_hull_meV_per_atom": 0, "magnetic_order": "none"}, "notes_on_the_results": {"notes": ["Every transition is moved up by 1.02 eV, which makes the least direct gap 2.28 eV, as in HSE06. The band gap in HSE06 is 1.91 eV, and without phonons nothing is absorbed between the two.", "The transition across r²SCAN's least direct gap, at Γ, is weak: its Kane energy 2|p|²/m is 0.88 eV, as a mean over polarisations (0.00 across c and 2.7 along c). The first transition at that point whose mean Kane energy is 1 eV or more lies 0.48 eV higher.", "Some polarisation reaches 1 per μm at 2.28 eV, and at 2.75 eV all of them do, a spread of 0.48 eV. By axis, it is first reached at 2.75 eV across c and 2.28 eV along c.", "Up to 9 eV, the mean ε₂, smoothed by 0.1 eV, has peaks of 3.4 at 4.9 eV and 3.4 at 6.2 eV.", "The mean index rises by 0.0900 from 656 to 486 nm, for an Abbe number of 13.3, which doesn't count, since the crystal absorbs at or near those wavelengths.", "Sunlight (AM1.5G) offers 16.8 mA/cm² above the band gap of 1.91 eV, of which a film 500 nm thick on a mirror, with no reflection at its front, absorbs 8.1 by direct transitions. With only the radiative loss of a perfect absorber with that gap, a film's efficiency would be 11.8%. With so indirect a gap a real film also absorbs with a phonon's help, as silicon does, and could be far more efficient.", "The remaining notes are on the crystal's structure and ground state.", "At its size, the gap in r²SCAN is typically 20 to 40% too narrow, by our tests, and can be under half the real one."]}, "run_times": {"this_property": ["HSE06 single point with band energies (9 atoms, 150 k-points, bands at 3 k-points): 19 s on 16 vCPUs (Intel Xeon).", "r²SCAN single point with independent-particle optics (9 atoms, 324 k-points, 64 bands, k·p interpolation between the k-points): 35 s on 4 vCPUs (Intel Xeon).", "r²SCAN single point with independent-particle optics (9 atoms, 324 k-points, 1 k-point for the optics, 12 empty bands): 17 s on 4 vCPUs (Intel Xeon).", "Together these used 8.5 vCPU-minutes."]}}